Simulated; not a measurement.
{"series": "C as an interstitial at the grain boundaries of NiAl (CsCl type)", "what_changes": "the boundary", "about": "These values are gathered from the members' own records, and the series may have further members that aren't given here. A pair of members is compared in the methods that have both. The methods disagree on it if two put it in opposite orders, each by more than any stated margin, and it's otherwise too close to tell if one is within that margin. Signs are counted likewise. A percentage is null where the mean size is within the margin. Agreement between methods doesn't show that they're right.", "quantities": [{"quantity": "segregation energy, in eV: the guest's lowest form at the boundary less its lowest in the bulk, so negative where it's bound", "methods_and_checks": ["r²SCAN relaxations, from a learned potential's search, with the other methods as single points on those structures, scaled to their own lattices. They're at 0 K, with one guest in a small periodic cell. A guest is kept to its named sort of site, in the bulk too, though it may prefer another. In our tests on 6 cases in conducting compounds, twice the area moved the lowest segregation energy by 0.03 eV on average (3% of the mean size, and at most 0.05 eV), and the change in the work of separation by 0.02 eV on average (2% of the mean size, and at most 0.03 eV). Harder searches on other potentials found a form over 0.05 eV lower, in the bulk or at the boundary, in 1 of 20 random cases, and on the faces in 1 of 20. The wider cells were of NiAl, RuAl and TiN, the searches were in those, ZrN and TaN, and neither had a silicide or an antisite. An added guest in a conducting compound has many forms. Too few measurements could be compared to pass or fail our segregation energies in conducting compounds. Against the only one, a loosely measured free energy in NiAl, r²SCAN bound the guest too strongly, by 438% of the measured size."], "members": [{"member": "Σ3 (112)[1-10] symmetric tilt boundary", "r²SCAN": -1.19, "PBEsol": -1.16, "RPBE": -1.0}, {"member": "Σ3 (111)[1-10] symmetric tilt boundary", "r²SCAN": -1.32, "PBEsol": -1.21, "RPBE": -1.14}, {"member": "Σ7 (321)[-111] symmetric tilt boundary", "r²SCAN": -1.83, "PBEsol": -1.76, "RPBE": -1.46}, {"member": "Σ5 (210)[001] symmetric tilt boundary", "r²SCAN": -1.97, "PBEsol": -1.86, "RPBE": -1.57}, {"member": "Σ9 (221)[1-10] symmetric tilt boundary", "r²SCAN": -1.14, "PBEsol": -1.06, "RPBE": -0.98}, {"member": "Σ5 (310)[001] symmetric tilt boundary", "r²SCAN": -2.0, "PBEsol": -1.96, "RPBE": -1.57}], "agreement": {"margin": 0.05, "all methods": {"on_each_member's_sign": {"agree": 6, "disagree": 0}, "on_each_pair's_order": {"agree": 12, "disagree": 0, "too_close_to_tell": 3}}, "PBEsol against r²SCAN": {"on_each_member's_sign": {"agree": 6, "disagree": 0}, "on_each_pair's_order": {"agree": 12, "disagree": 0, "too_close_to_tell": 3}, "mean_difference": 0.0733, "mean_absolute_difference_as_percent_of_the_mean_size": 4.7, "mean_absolute_difference_in_changes_between_members_as_percent_of_their_mean_size": 8.7}, "RPBE against r²SCAN": {"on_each_member's_sign": {"agree": 6, "disagree": 0}, "on_each_pair's_order": {"agree": 13, "disagree": 0, "too_close_to_tell": 2}, "mean_difference": 0.288, "mean_absolute_difference_as_percent_of_the_mean_size": 18.3, "mean_absolute_difference_in_changes_between_members_as_percent_of_their_mean_size": 30.6}}}, {"quantity": "change in the ideal work of separation, in eV for each guest, when the boundary is parted into two free faces, with the guest in its lowest form on or just under either face", "methods_and_checks": ["r²SCAN relaxations, from a learned potential's search, with the other methods as single points on those structures, scaled to their own lattices. They're at 0 K, with one guest in a small periodic cell. A guest is kept to its named sort of site, in the bulk too, though it may prefer another. In our tests on 6 cases in conducting compounds, twice the area moved the lowest segregation energy by 0.03 eV on average (3% of the mean size, and at most 0.05 eV), and the change in the work of separation by 0.02 eV on average (2% of the mean size, and at most 0.03 eV). Harder searches on other potentials found a form over 0.05 eV lower, in the bulk or at the boundary, in 1 of 20 random cases, and on the faces in 1 of 20. The wider cells were of NiAl, RuAl and TiN, the searches were in those, ZrN and TaN, and neither had a silicide or an antisite. An added guest in a conducting compound has many forms. Too few measurements could be compared to pass or fail our changes to cohesion in conducting compounds. r²SCAN had the right sign for 0 of 2 guests that mechanical tests find to strengthen NiAl's boundaries, or for 2 of 2 with the guest left where the cut finds it. No other compound was checked."], "members": [{"member": "Σ3 (112)[1-10] symmetric tilt boundary", "r²SCAN": -0.35, "PBEsol": -0.29, "RPBE": -0.26}, {"member": "Σ3 (111)[1-10] symmetric tilt boundary", "note": "So its faces are metastable, and the value of a guest that disturbs them is unsure by up to about 0.7 eV.", "r²SCAN": -0.64, "PBEsol": -0.67, "RPBE": -0.41}, {"member": "Σ7 (321)[-111] symmetric tilt boundary", "r²SCAN": 0.2, "PBEsol": 0.28, "RPBE": 0.05}, {"member": "Σ5 (210)[001] symmetric tilt boundary", "note": "In r²SCAN, on the faces, the cell without the guest is magnetic, which may be an artefact.", "r²SCAN": -0.68, "PBEsol": -0.68, "RPBE": -0.67}, {"member": "Σ9 (221)[1-10] symmetric tilt boundary", "r²SCAN": -1.4, "PBEsol": -1.28, "RPBE": -1.17}, {"member": "Σ5 (310)[001] symmetric tilt boundary", "note": "In r²SCAN, on the faces, the cell without the guest is magnetic, which may be an artefact.", "r²SCAN": -0.57, "PBEsol": -0.41, "RPBE": -0.63}], "agreement": {"margin": 0.05, "all methods": {"on_each_member's_sign": {"agree": 5, "disagree": 0, "too_close_to_tell": 1}, "on_each_pair's_order": {"agree": 12, "disagree": 1, "too_close_to_tell": 2}}, "PBEsol against r²SCAN": {"on_each_member's_sign": {"agree": 6, "disagree": 0}, "on_each_pair's_order": {"agree": 14, "disagree": 0, "too_close_to_tell": 1}, "mean_difference": 0.065, "mean_absolute_difference_as_percent_of_the_mean_size": 11.7, "mean_absolute_difference_in_changes_between_members_as_percent_of_their_mean_size": 14.7}, "RPBE against r²SCAN": {"on_each_member's_sign": {"agree": 5, "disagree": 0, "too_close_to_tell": 1}, "on_each_pair's_order": {"agree": 12, "disagree": 1, "too_close_to_tell": 2}, "mean_difference": 0.0583, "mean_absolute_difference_as_percent_of_the_mean_size": 20.1, "mean_absolute_difference_in_changes_between_members_as_percent_of_their_mean_size": 31.5}}}]}